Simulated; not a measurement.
{"formula": "Li4RhH4", "space_group": "I4/m", "property": "relaxed structure and formation energy", "method": {"name": "r²SCAN", "program": "dft", "known_error": "On compounds other than oxides and halides in our tests, it missed measured formation enthalpies by 0.06 eV per atom and volumes by 1.6% on average. Its competing phases and elements may have used any of our builds. Put on one zero, their energies agreed within 0.13 meV per atom in nine of ten, but about one magnetic run in fifty ended in another state."}, "notes": ["The hull is built from a list of measured and predicted phases of these elements, in the same method. Most of those were relaxed by a learned potential and then loosely by DFT, which in a few left the potential's cell as it was.", "In our tests the cohesive energies of 22 transition metals missed by 0.4 eV per atom on average, and a compound carries its elements' errors in proportion.", "The states at the Fermi level are averaged over about 0.1 eV.", "The formation energy leaves out zero-point energy, which matters with so much hydrogen.", "The formation energy is relative to bcc Li, fcc Rh and H₂ molecules.", "Our list of phases has no other structure of this formula, so none was compared."], "structure": {"cell": {"a": 6.25, "c": 4.074}, "sites": [["Li", "8h", 0.2202, 0.3853, 0], ["Rh", "2a", 0, 0, 0], ["H", "8h", 0.0651, 0.7358, 0]], "relaxed_in": "r²SCAN", "before_relaxation": {"source": "a measured one from the Crystallography Open Database", "space_group": "I4/m", "cell": {"a": 6.338, "c": 4.113}, "sites": [["Li", "8h", 0.211, 0.395, 0], ["Rh", "2a", 0, 0, 0], ["H", "8h", 0.066, 0.708, 0]]}}, "values": {"formation_energy_eV_per_atom": -0.456, "energy_above_hull_meV_per_atom": 0, "cohesive_energy_eV_per_atom": 2.8, "band_gap_eV": 0.0, "states_at_fermi_level_per_eV_per_atom": 0.13, "unenhanced_sommerfeld_coefficient_mJ_per_K2_per_mol_of_atoms": 0.29, "density_g_per_cm3": 2.81, "volume_Å3_per_atom": 8.84, "magnetic_order": "none", "dimensions_of_bonding": 3, "is_polar": false, "nearest_neighbours_Å": {"Rh–H": 1.7, "Li–H": 1.94}, "neighbours": {"Li": "5 H (4 at 1.94 to 2.06 and 1 at 2.40 Å)", "Rh": "4 H at 1.70 Å [RhH₄ square]", "H": "1 Rh at 1.70 Å and 5 Li (4 at 1.94 to 2.06 and 1 at 2.40 Å)"}, "shortest_distances_of_other_pairs_Å": {"Li–Li": 2.67, "Li–Rh": 2.77}, "lowest_mixture_of_other_formulas": [{"formula": "Li3RhH4", "space_group": "I4/mmm", "share_of_atoms": 0.533, "formation_energy_eV_per_atom": -0.477, "structure_is_from": "Alexandria"}, {"formula": "LiH", "space_group": "Fm-3m", "share_of_atoms": 0.356, "formation_energy_eV_per_atom": -0.468, "structure_is_from": "the Materials Project"}, {"formula": "Li3Rh2", "space_group": "P4_132", "share_of_atoms": 0.111, "formation_energy_eV_per_atom": -0.186, "structure_is_from": "our own calculations"}], "energy_above_that_mixture_meV_per_atom": -14}, "measured": ["Measured at an unlisted temperature: a = 6.338 Å and c = 4.113 Å (Lundberg et al., Inorganic Chemistry 11, 400, 1972; COD 4344313). The relaxed volume is 3.7% smaller. In the measured cell, the relaxed fractional coordinates put every atom but H within 0.09 Å of its measured place, and every H within 0.18 Å. A measured place of H is often rough, above all where it was found with X-rays, which hardly see H and put it too near the atom that it is bonded to.", "Measured: density 2.707 g/cm³ (tetragonal, single crystal, single-crystal X-ray diffraction).", "Measured: volume 9.18 Å³/atom (diffraction)."], "notes_on_the_results": {"notes": ["DFT reaches this structure both by itself and after a learned potential has taken the relaxation's first steps. No distortion of lower symmetry was looked for, except any that an order of spins or orbitals brings, so the crystal may be unstable against one.", "Through its 5 H, Li shares edges with 7 Li and 1 Rh, and corners with 6 Li (Li–H–Li 74 to 165°) and 3 Rh. Through its 4 H, Rh shares edges with 4 Li, and corners with 12 Li.", "The relaxed crystal is itself among the listed phases, one from the Materials Project, and the Materials Project or the COD lists a sample in its space group.", "No lower state came from starting with parallel or opposed spins."]}, "run_times": {"relaxation_and_ground_state": ["r²SCAN single point, 6 runs (9 atoms): from 5 s (108 k-points, spin-polarised) to 15 s (384 k-points, spin-polarised, light settings) on 4 vCPUs, summing to 67 s.", "r²SCAN single point, 3 runs (18 atoms, 192 k-points, spin-polarised, light settings): 4 to 7 s each on 16 vCPUs (AMD EPYC), summing to 18 s.", "r²SCAN relaxation (9 atoms, 500 k-points, 6 steps): 4 s on 16 vCPUs (AMD EPYC).", "r²SCAN relaxation (9 atoms, 180 k-points, 7 steps): 7 s on 4 vCPUs (AMD EPYC).", "r²SCAN single point with band energies (9 atoms, 640 k-points, bands at 366 k-points): 4 s on 16 vCPUs (AMD EPYC).", "Together these used 12 vCPU-minutes."]}}